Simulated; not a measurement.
{"formula": "Ta2IrAu", "space_group": "P4/mmm", "property": "plasma frequency and Fermi velocity", "method": {"name": "r²SCAN", "program": "The DFT code and BoltzTraP2 26.3.1", "known_error": "In our tests on 28 metals, its plasma frequencies missed the measured ones by 13% in the median and were mostly too high, most of all in the magnets Fe and FeSn, at 1.7 and 2.6 times the measured."}, "notes": ["BoltzTraP2 interpolated the bands from 288 irreducible k-points. The sums over the Fermi surface are at 300 K, without spin–orbit coupling. The plasma frequency is Drude's, unscreened. All electrons are taken to have one mean free path λ, which isn't calculated. Correlations that make electrons heavier are left out."], "values": {"plasma_frequency_eV": 6.26, "rms_fermi_velocity_1e5_m_per_s": 5.92, "resistivity_times_mean_free_path_1e-16_ohm_m2": 7.82, "lowest_plasma_frequency_eV": 4.54, "highest_plasma_frequency_eV": 6.96, "resistivity_times_mean_free_path_along_best_axis_1e-16_ohm_m2": 6.27, "resistivity_times_mean_free_path_along_worst_axis_1e-16_ohm_m2": 15.5}, "structure": {"cell": {"a": 2.849, "c": 8.156}, "sites": [["Ta", "2g", 0, 0, 0.2347], ["Ir", "1c", 0.5, 0.5, 0], ["Au", "1d", 0.5, 0.5, 0.5]], "relaxed_in": "r²SCAN", "starting_structure": "a calculated one from the Alexandria database"}, "ground_state": {"method": "r²SCAN", "program": "dft", "energy_above_hull_meV_per_atom": 69, "magnetic_order": "none"}, "notes_on_the_results": {"notes": ["The plasma frequency is 6.96 eV in the ab plane and 4.54 along c, with a root mean square of 6.26. On their own k-mesh, these sums have 0.71 states per eV and atom at the Fermi level.", "The resistivity times λ is 6.27 × 10⁻¹⁶ Ω m² in the ab plane and 15.5 along c, with a harmonic mean of 7.82."]}, "run_times": {"this_property": ["r²SCAN single point with band energies, 3 runs (4 atoms, 726 k-points): from 5 s (bands at 115 k-points) to 12 s (bands at 320 k-points) on 4 vCPUs (AMD EPYC), summing to 23 s.", "BoltzTraP2, band interpolation and Boltzmann transport, 2 runs (4 atoms, 5 bands): 12 s (115 irreducible k-points) and 14 s (288 irreducible k-points) on 4 vCPUs (AMD EPYC).", "Together these used 3.3 vCPU-minutes."]}}